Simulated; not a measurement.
{"formula": "Mn4FeCo3", "space_group": "Immm", "property": "orbital make-up of the electronic states", "method": {"name": "r²SCAN, with Löwdin's projections of the states", "program": "our DFT code", "known_error": "In our tests on 61 crystals, our DFT code and VASP agreed within 0.05 eV on a centre and 1 point on a share nine times in ten, but another choice of orbitals often changes a share by 10 to 60% of itself, and typically moves a centre by 0.1 eV, or by 0.3 for an early metal's d and 0.7 for a metal's p."}, "notes": ["Our DFT code projects the states on free atoms' orbitals, made orthogonal by Löwdin's method, and our own script averages over energy, so counts and shares are approximate.", "A shell's centre is the mean energy of the middle 80% of its filled states, over all its element's atoms, and its marks are the means around their 10% and 90% points. Its count includes its share of the bonds, so a formally empty shell has one too.", "Energies are from the Fermi level, and states are counted down to −12 eV. A shell may have gaps between its marks, so its centre is a mean and needn't be a level. Weight in a distant band can pull a mark far out, and the centre too.", "Densities of states are of both spins, and are converged to about 5%, except beside narrow peaks and in dips. Those at the Fermi level are averaged over about 0.1 eV, so beside a steep edge they take in its tail.", "The rest of the states lies in shells that aren't named, such as most elements' outer s, or in no orbital, as between the atoms. Most metals' empty p shells aren't projected on, so their neighbours' counts and shares take in part of that weight.", "The remaining notes are on the crystal's structure and ground state.", "r²SCAN puts the magnetic metals Cr, Fe and Co too low in energy beside many of their compounds, so one that has been made can seem unstable, most of all where that element is among its competing phases.", "r²SCAN can give a metal moments that are too large, or that the real one lacks, and can choose the wrong order.", "r²SCAN's large moments on Mn made several metals' volumes over 5% too large in our tests."], "structure": {"cell": {"a": 2.934, "b": 4.081, "c": 16.163}, "sites": [["Mn", "4i", 0, 0, 0.2507], ["Mn", "4j", 0.5, 0, 0.3781], ["Fe", "2a", 0, 0, 0], ["Co", "2c", 0.5, 0.5, 0], ["Co", "4j", 0.5, 0, 0.1234]], "relaxed_in": "r²SCAN", "starting_structure": "a calculated one from the Alexandria database"}, "values": {"filled_shells": {"Mn 3d": {"electrons_per_atom": 5.7, "centre_eV": -2.79, "lower_mark_eV": -4.5, "upper_mark_eV": -1.0}, "Fe 3d": {"electrons_per_atom": 6.6, "centre_eV": -3.1, "lower_mark_eV": -4.9, "upper_mark_eV": -1.3}, "Co 3d": {"electrons_per_atom": 7.8, "centre_eV": -2.18, "lower_mark_eV": -4.2, "upper_mark_eV": -0.9}}, "states_at_the_fermi_level_per_eV_per_atom": 0.25, "mean_states_per_eV_per_atom_in_ranges_from_the_fermi_level": {"−1.5 to 0 eV": 1.21, "−0.3 to 0 eV": 0.37, "0 to 0.3 eV": 0.25, "0 to 1.5 eV": 0.69}, "shares_at_the_fermi_level_percent": {"Mn 3d": 43, "Co 3d": 14, "Fe 3d": 4, "the rest": 39}, "states_at_the_fermi_level_per_eV_per_atom_of_its_element": {"Mn 3d": 0.21, "Fe 3d": 0.082, "Co 3d": 0.09}}, "ground_state": {"method": "r²SCAN", "program": "our DFT code", "energy_above_hull_meV_per_atom": 58, "magnetic_order": "antiferromagnetic"}, "notes_on_the_results": {"notes": ["Within 1.5 eV of the Fermi level the density of states, per eV and atom and averaged over about 0.1 eV, is highest (2.15) at −1.10 eV. Within 1.5 eV of the Fermi level it is lowest (0.22) at +0.10 eV.", "The remaining notes are on the crystal's structure and ground state.", "The crystal's relaxation began in space group C2/m with 8 atoms in the primitive cell, and ended within 0.03 Å of the higher symmetry of space group Immm."]}, "run_times": {"this_property": ["Our DFT code, r²SCAN single point with density of states (16 atoms, 324 k-points, 1,408-point k-mesh for the density of states, spin-polarised): 2.2 min on 16 vCPUs (AMD EPYC)."]}}